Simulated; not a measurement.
{"formula": "Hf4CoSi", "space_group": "P4/mcc", "property": "Bader charges", "method": {"name": "r²SCAN, with Bader's analysis of the density", "program": "our DFT code", "known_error": "In our tests on over 100 crystals, our DFT code's and VASP's mean charges of an element differed by 0.01 e in the median, and by about 0.3 e at most, in perchlorates, where our DFT code's match a calculation with all the electrons."}, "notes": ["A Bader charge is not an oxidation state: in a salt it's usually smaller, and in an alloy it also counts how the atoms share the space.", "Our own script averages the atoms' charges, and gives any maximum of the density on a bond between two like atoms of a non-metal or metalloid to those atoms.", "Electrons between the atoms, as in an electride, count as an atom's unless the density has a maximum there.", "The values leave out spin–orbit coupling.", "The remaining notes are on the crystal's structure and ground state.", "r²SCAN puts the magnetic metals Cr, Fe and Co too low in energy beside many of their compounds, so one that has been made can seem unstable, most of all where that element is among its competing phases."], "caution": "The crystal's structure or ground state is in some doubt; see the notes after the results.", "values": {"mean_charges_e": {"Hf": 0.87, "Co": -1.81, "Si": -1.66}, "mean_basin_volumes_Å3": {"Hf": 17.5, "Co": 18.3, "Si": 21.1}}, "structure": {"cell": {"a": 6.431, "c": 5.29}, "sites": [["Hf", "8m", 0.1547, 0.328, 0], ["Co", "2a", 0, 0, 0.25], ["Si", "2c", 0.5, 0.5, 0.25]], "relaxed_in": "r²SCAN", "starting_structure": "a calculated one from the Alexandria database"}, "ground_state": {"method": "r²SCAN", "program": "our DFT code", "energy_above_hull_meV_per_atom": 83, "magnetic_order": "antiferromagnetic", "kind_of_order_is_decided_in_this_method": false}, "notes_on_the_results": {"notes": ["The remaining notes are on the crystal's structure and ground state.", "The magnetic order is undecided, since the lowest states are too close to rank with confidence. DFT often gives a metal weak moments that the real one lacks, so this one's may not be real."]}, "run_times": {"this_property": ["Our DFT code, r²SCAN single point with Bader charges (24 atoms, 192 k-points, spin-polarised): 2.0 min on 16 vCPUs (Intel Xeon)."]}}